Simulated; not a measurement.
{"material": "amorphous Ti₅₁Bi₃₉Si₁₀ oxide", "family": "optical oxide films and glasses", "design": {"base": "Ti", "second": "Bi", "second_percent": 39, "third": "Si", "third_percent": 10, "fourth": null, "fourth_percent": 0}, "nominal_atomic_percent": {"Bi": 13.9, "O": 64.35, "Si": 3.57, "Ti": 18.18}, "method": "One cell of this glass, which learned potentials quenched from the melt and DFT then relaxed. One cell's values scatter about the glass's. Springs kept the hot anions from pairing. So fast a quench leaves more disorder than a real glass has, and the composition may really crystallise or unmix. VASP then calculated the cells in r²SCAN+rVV10 at one k-point, without spin. A cell counts as relaxed if no force is over 0.15 eV/Å. A learned potential proposes how the ions follow a strain or a field, and directions in which it slides are pinned. That can leave one cell's modulus a fifth too high. The moduli are Voigt's averages, an upper bound. Neighbours are counted within 1.32 times the cation's usual distance to its three nearest anions, and their means are over the cations. The mean bond length averages each kind of bond's median. The formation energy is from the elements' crystals and molecules, whose runs had their own cutoff and k-meshes, with no correction. The electrons' responses are plain r²SCAN's. The spectrum is of independent electrons on a finer mesh, with the empty bands raised by HSE06's shift. Tauc's line is fitted where α is 30,000 to 200,000 per cm, and no gap is given where it ends well below the cells' lowest transitions. The index is at 633 nm, from ε∞ in a finite field, with that spectrum's dispersion.", "check_against_measurements": {"summary": "Against measurements on dense films and bulk glasses of oxides and oxynitrides, this method's mean error, and its root-mean-square error in a change, were: density 1% low and 5% (45 cases); Young's modulus 18% low and 21% (29 cases); index 1% high and 3% (34 cases); dielectric constant κ 3% low and 37% (76 cases); Tauc gap 13% low and 23% (31 cases, and 1 with no value). Over amorphous materials of all sorts, they were 1% high and 2% for 50 bond lengths, and 1% high and 13% for 53 coordination numbers. No formation energy or thermal conductivity was compared.", "properties": {"density": {"bar": "met", "least_change_taken_as_resolved": "12%"}, "Young's modulus": {"bar": "missed, with an error in a change of 21% (23% among films), against a bar of 11% and 64% for predicting no change", "least_change_taken_as_resolved": "26%"}, "refractive index": {"bar": "missed, with an error in a change of 4.1% among films, against a bar of 3.5% and 19% for predicting no change", "least_change_taken_as_resolved": "7%"}, "dielectric constant κ": {"bar": "missed, with an error in a change of 37% (45% among films), against a bar of 15% and 90% for predicting no change", "least_change_taken_as_resolved": "57%"}, "Tauc gap": {"bar": "missed, with an error in a change of 23%, against a bar of 9% and 39% for predicting no change", "least_change_taken_as_resolved": "26%"}, "mean bond length": {"bar": "missed, with an error in a change of 2.7% among films, against a bar of 2% and 22% for predicting no change", "least_change_taken_as_resolved": "4%"}, "mean coordination number": {"bar": "missed, with an error in a change of 13% (15% among films), against a bar of 10% and 69% for predicting no change", "least_change_taken_as_resolved": "17%"}}}, "atoms_in_the_cell": {"Bi": 14, "O": 65, "Si": 4, "Ti": 18}, "density_g_per_cm3": 5.996, "youngs_modulus_gpa": 77.531, "mean_coordination": 5.417, "mean_bond_length_angstrom": 2.067, "formation_energy_ev_per_atom": -2.591, "bulk_modulus_gpa": 68.359, "shear_modulus_gpa": 29.57, "failures": [], "structure_from_the_learned_potential": {"cubic_cell_side_angstrom": 11.124, "positions_angstrom": {"Bi": [[5.311, 8.759, 7.253], [8.705, 6.055, 7.241], [2.946, 4.215, 7.443], [0.131, 4.545, 1.052], [3.947, 10.602, 11.111], [1.634, 10.99, 7.528], [3.114, 6.253, 10.15], [2.847, 9.287, 3.846], [8.134, 7.611, 4.015], [9.808, 0.931, 4.533], [5.597, 3.284, 5.061], [6.637, 4.365, 1.203], [0.988, 0.626, 1.619], [6.99, 10.736, 2.202]], "O": [[9.139, 7.976, 6.446], [9.294, 9.788, 4.897], [3.25, 2.132, 5.866], [1.113, 3.344, 8.04], [2.815, 3.005, 3.358], [8.204, 8.762, 1.985], [10.307, 7.17, 4.047], [8.04, 5.576, 5.193], [10.381, 4.443, 3.672], [2.314, 9.009, 8.096], [4.164, 1.445, 9.92], [2.989, 10.661, 5.399], [2.249, 6.316, 8.166], [5.008, 1.337, 3.968], [6.352, 6.879, 0.756], [5.407, 3.75, 10.492], [7.663, 4.753, 9.572], [0.705, 1.417, 3.577], [4.582, 3.355, 1.684], [7.749, 8.777, 10.37], [9.379, 3.196, 7.899], [1.685, 5.673, 3.336], [5.182, 0.659, 1.271], [2.728, 1.718, 0.824], [6.715, 1.192, 8.75], [0.755, 9.598, 3.936], [1.074, 6.474, 10.895], [5.55, 10.105, 9.817], [1.294, 4.08, 5.46], [10.825, 7.178, 8.654], [0.979, 7.312, 5.773], [6.385, 1.488, 6.054], [8.779, 2.838, 5.312], [4.027, 6.257, 1.694], [7.561, 0.16, 0.223], [0.031, 9.572, 6.859], [9.633, 6.826, 11.112], [0.779, 0.05, 9.487], [6.991, 3.488, 3.358], [5.664, 7.564, 3.288], [8.896, 0.528, 6.713], [4.351, 5.194, 4.242], [5.001, 5.731, 8.46], [3.715, 7.783, 5.544], [3.015, 0.007, 2.677], [5.561, 9.954, 5.48], [2.341, 4.338, 0.977], [9.185, 1.7, 9.978], [8.212, 5.805, 2.592], [9.429, 10.204, 8.988], [2.94, 4.193, 9.701], [8.599, 0.977, 2.492], [6.265, 7.159, 6.124], [6.98, 3.891, 7.094], [10.857, 2.31, 1.144], [8.418, 3.28, 0.636], [4.432, 0.289, 7.581], [7.298, 9.623, 7.753], [4.652, 8.891, 1.283], [10.18, 10.956, 0.374], [4.83, 2.927, 8.003], [0.112, 8.88, 10.535], [0.292, 1.756, 6.037], [10.481, 5.227, 6.37], [10.579, 4.325, 10.198]], "Si": [[5.144, 7.434, 1.719], [10.658, 10.338, 10.076], [5.103, 1.416, 8.57], [10.94, 7.309, 10.278]], "Ti": [[0.284, 5.65, 4.608], [9.168, 1.467, 0.656], [9.021, 9.836, 7.12], [10.833, 8.714, 5.09], [8.068, 7.682, 0.525], [8.516, 4.469, 3.87], [3.996, 1.574, 2.439], [1.186, 7.686, 7.562], [4.985, 6.811, 4.868], [10.947, 3.393, 6.867], [4.674, 0.367, 5.676], [7.936, 2.198, 6.845], [9.065, 3.524, 9.817], [3.698, 3.096, 11.047], [7.28, 10.536, 9.649], [3.135, 4.801, 2.663], [6.025, 4.349, 8.734], [1.787, 2.403, 4.844]]}}, "structure_relaxed_by_dft": {"cubic_cell_side_angstrom": 11.101, "positions_angstrom": {"Bi": [[5.269, 8.745, 7.255], [8.647, 6.006, 7.208], [2.97, 4.232, 7.419], [0.108, 4.545, 1.051], [3.909, 10.61, 11.08], [1.654, 11.001, 7.522], [3.146, 6.324, 10.101], [2.844, 9.259, 3.836], [8.117, 7.584, 3.977], [9.777, 0.926, 4.509], [5.596, 3.293, 5.032], [6.612, 4.375, 1.178], [0.968, 0.602, 1.611], [6.949, 10.696, 2.215]], "O": [[9.131, 7.965, 6.437], [9.269, 9.766, 4.882], [3.245, 2.123, 5.886], [1.171, 3.29, 8.07], [2.851, 2.996, 3.39], [8.188, 8.746, 1.951], [10.286, 7.141, 4.037], [8.013, 5.549, 5.146], [10.368, 4.402, 3.691], [2.35, 9.006, 8.087], [4.126, 1.456, 9.886], [2.954, 10.655, 5.398], [2.248, 6.326, 8.121], [5.015, 1.332, 3.968], [6.337, 6.883, 0.743], [5.405, 3.707, 10.456], [7.652, 4.767, 9.566], [0.72, 1.421, 3.573], [4.552, 3.37, 1.669], [7.748, 8.753, 10.315], [9.364, 3.177, 7.867], [1.672, 5.633, 3.333], [5.178, 0.686, 1.259], [2.731, 1.693, 0.833], [6.693, 1.203, 8.747], [0.734, 9.575, 3.903], [1.094, 6.454, 10.88], [5.527, 10.063, 9.775], [1.321, 4.075, 5.486], [10.818, 7.182, 8.635], [0.976, 7.289, 5.751], [6.332, 1.486, 6.095], [8.678, 2.815, 5.27], [4.009, 6.223, 1.642], [7.543, 0.142, 0.229], [0.058, 9.56, 6.835], [9.629, 6.784, 11.09], [0.816, 0.065, 9.519], [6.96, 3.487, 3.304], [5.63, 7.544, 3.275], [8.868, 0.531, 6.689], [4.346, 5.197, 4.216], [5.0, 5.757, 8.479], [3.706, 7.792, 5.564], [3.027, 0.006, 2.681], [5.535, 9.928, 5.453], [2.295, 4.27, 1.004], [9.148, 1.678, 9.945], [8.223, 5.786, 2.56], [9.438, 10.185, 8.96], [2.96, 4.244, 9.699], [8.56, 0.974, 2.506], [6.246, 7.111, 6.137], [6.976, 3.904, 7.102], [10.815, 2.302, 1.14], [8.418, 3.28, 0.624], [4.417, 0.275, 7.57], [7.283, 9.621, 7.742], [4.598, 8.873, 1.283], [10.145, 10.935, 0.385], [4.818, 2.939, 7.975], [0.12, 8.864, 10.538], [0.287, 1.762, 6.046], [10.463, 5.197, 6.369], [10.584, 4.272, 10.141]], "Si": [[5.116, 7.417, 1.701], [10.65, 10.324, 10.064], [5.082, 1.424, 8.544], [10.936, 7.292, 10.264]], "Ti": [[0.295, 5.633, 4.621], [9.114, 1.463, 0.65], [9.009, 9.796, 7.102], [10.815, 8.688, 5.071], [8.061, 7.661, 0.5], [8.507, 4.438, 3.834], [3.979, 1.578, 2.44], [1.187, 7.706, 7.54], [4.97, 6.803, 4.874], [10.976, 3.385, 6.906], [4.661, 0.374, 5.66], [7.907, 2.178, 6.838], [9.051, 3.505, 9.778], [3.665, 3.103, 11.022], [7.253, 10.506, 9.619], [3.128, 4.771, 2.644], [6.018, 4.351, 8.736], [1.79, 2.383, 4.849]]}}, "run_times": ["melt and quench on the learned potential PET-MAD-S 1.6 (with VASP's single points, to correct its pressure), 6 runs (98 to 101 atoms): 7,345 to 7,748 s each on 4 vCPUs (AMD EPYC).", "r²SCAN+rVV10 relaxation in VASP, 6 runs (98 to 101 atoms): 664 to 5,657 s each on 16 vCPUs (AMD EPYC, Intel Xeon).", "r²SCAN response to a field in VASP, 4 runs (98 to 101 atoms): 878 to 4,850 s each on 16 vCPUs (AMD EPYC, Intel Xeon).", "r²SCAN response to a field in VASP (again, by damped steps, as the Born charges had missed their sum rule), 3 runs (98 to 101 atoms): 2,055 to 3,394 s each on 16 vCPUs (AMD EPYC, Intel Xeon).", "r²SCAN+rVV10 force constants in VASP, 3 runs (98 to 101 atoms): 884 to 2,021 s each on 16 vCPUs (AMD EPYC, Intel Xeon).", "r²SCAN+rVV10 elastic constants in VASP, 5 runs (98 to 101 atoms): 1,409 to 3,123 s each on 16 vCPUs (AMD EPYC, Intel Xeon).", "HSE06 levels in VASP, 4 runs (98 to 101 atoms): 250 to 356 s each on 16 vCPUs (AMD EPYC, Intel Xeon).", "r²SCAN optical spectrum in VASP, 4 runs (98 to 101 atoms): 713 to 1,341 s each on 16 vCPUs (AMD EPYC, Intel Xeon).", "r²SCAN response to a field in VASP (again, by damped steps, as the Born charges had missed their sum rule), with no result: 8,342 s on 16 vCPUs (AMD EPYC).", "r²SCAN+rVV10 elastic constants in VASP, with no result: 1,826 s on 16 vCPUs (Intel Xeon)."]}